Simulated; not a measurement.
{"formula": "C7H4BrN3O2", "space_group": "P2_1/c", "property": "effective masses", "method": {"name": "r²SCAN+rVV10 without spin–orbit coupling or phonons, as the bare bands' conductivity masses, averaged over each edge's carriers at 300 K", "program": "The DFT code and BoltzTraP2 26.3.1", "known_error": "We have no test on crystals of molecules or on bands as narrow as its electrons', whose masses depend strongly on the functional, and whose real carriers often hop as small polarons."}, "notes": ["A carrier's mass is the harmonic mean over directions.", "The distance to the next band is the least at one k-point, among the states within 0.1 eV of the edge.", "Coordinates of k are in the reciprocal axes of the conventional cell."], "caution": "The crystal's structure or ground state is in some doubt; see the notes after the results.", "structure": {"cell": {"a": 4.148, "b": 14.779, "c": 13.169, "beta": 103.42}, "sites": [["C", "4e", 0.032, 0.1571, 0.1938], ["C", "4e", 0.0374, 0.5795, 0.2565], ["C", "4e", 0.0471, 0.7433, 0.2744], ["C", "4e", 0.1835, 0.5874, 0.1723], ["C", "4e", 0.1913, 0.7508, 0.1911], ["C", "4e", 0.2662, 0.5087, 0.123], ["C", "4e", 0.2657, 0.6738, 0.1358], ["H", "4e", 0.0079, 0.1975, 0.6842], ["H", "4e", 0.0192, 0.0137, 0.2164], ["H", "4e", 0.4663, 0.6267, 0.0161], ["H", "4e", 0.4736, 0.7421, 0.0324], ["O", "4e", 0.2484, 0.2194, 0.0652], ["O", "4e", 0.2751, 0.0735, 0.0845], ["N", "4e", 0.1943, 0.1489, 0.1091], ["N", "4e", 0.3424, 0.0543, 0.5818], ["N", "4e", 0.4091, 0.6809, 0.0561], ["Br", "4e", 0.2969, 0.634, 0.6458]], "relaxed_in": "r²SCAN+rVV10", "starting_structure": "a measured one from the Crystallography Open Database"}, "values": {"electron_mass_mₑ": 3.1, "electron_masses_by_direction_mₑ": {"at 20° from [10−1]": 1.3, "along b": 8.8, "at 36° from the normal to the bc plane": 12}, "electron_density_of_states_mass_mₑ": 4.8, "effective_density_of_conduction_states_at_300_K_per_cm3": 2.6e+20, "conduction_bottom_at": "zone-boundary point k = (0.5, 0, 0)", "distance_to_the_next_conduction_band_eV": 0.0, "hole_mass_mₑ": 1.8, "hole_masses_by_direction_mₑ": {"at 12° from a": 0.79, "at 12° from the normal to the ab plane": 3.3, "along b": 11}, "hole_density_of_states_mass_mₑ": 2.6, "effective_density_of_valence_states_at_300_K_per_cm3": 1.1e+20, "valence_top_at": "zone-boundary point k = (0.5, 0, 0)", "distance_to_the_next_valence_band_eV": 0.0}, "ground_state": {"method": "r²SCAN+rVV10", "program": "dft", "energy_above_hull_meV_per_atom": 450, "magnetic_order": "none"}, "notes_on_the_results": {"notes": ["The remaining notes are on the crystal's structure and ground state.", "In our tests on crystals of molecules, so narrow a gap in r²SCAN+rVV10 was typically 25 to 40% narrower than HSE06's, which may itself be too narrow."]}, "run_times": {"this_property": ["r²SCAN+rVV10 single point with band energies, 5 runs (68 atoms, 12 k-points): from 33 s (bands at 32 k-points) to 4.2 min (bands at 320 k-points) on 16 vCPUs (Intel Xeon), summing to 11 min.", "BoltzTraP2, band interpolation and Boltzmann transport (68 atoms, 8 bands, 434 irreducible k-points): 5 s on 4 vCPUs (AMD EPYC).", "Together these used 3.0 vCPU-hours."]}}